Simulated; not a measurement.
{"formula": "BiMgTaO5", "space_group": "Pbca", "property": "refractive index and optical absorption", "method": {"name": "r²SCAN with spin–orbit coupling, by independent particles, with the shift that would give HSE06's gap without the coupling, and without excitons, local fields or phonons", "program": "dft", "known_error": "In our tests it missed 15 measured gaps of compounds of Tl, Pb or Bi by 0.4 eV on average, mostly too low, and eight refractive indices were 4% too high."}, "notes": ["Each transition is smeared by 0.1 eV, which limits how well an onset is placed.", "The onsets share the error of HSE06's gap. In our tests on 35 oxides of early transition metals to which it gave over 4 eV, HSE06's gap was always wider than the measured one, mostly an edge of absorption, by 1.0 eV on average.", "The remaining notes are on the crystal's structure and ground state.", "With spin–orbit coupling a gap in r²SCAN is usually too narrow, so it needn't be nearer the real one than the gap without."], "caution": "The crystal's structure or ground state is in some doubt; see the notes after the results.", "values": {"refractive_index_at_long_wavelengths": 2.17, "electronic_permittivity": 4.7, "refractive_index_at_589_nm": 2.24, "refractive_index_at_589_nm_by_polarisation": {"along a": 2.25, "along b": 2.25, "along c": 2.21}, "birefringence_at_long_wavelengths": 0.036, "birefringence_at_589_nm": 0.049, "abbe_number": 23, "onset_of_direct_absorption_at_1_per_μm_eV": 4.16, "onset_above_band_gap_eV": 0.2, "onset_of_direct_absorption_at_10_per_μm_eV": 4.48, "direct_absorption_at_589_nm_per_μm": 0, "efficiency_of_an_ideal_solar_cell_0.5_μm_thick_by_direct_absorption_percent": 0.0}, "structure": {"cell": {"a": 5.299, "b": 15.627, "c": 9.892}, "sites": [["Bi", "8c", 0.0732, 0.249, 0.1355], ["Mg", "8c", 0.0141, 0.0828, 0.3478], ["Ta", "8c", 0.0708, 0.0638, 0.8832], ["O", "8c", 0.0487, 0.6726, 0.6928], ["O", "8c", 0.1778, 0.5509, 0.4757], ["O", "8c", 0.1876, 0.6219, 0.989], ["O", "8c", 0.2219, 0.6698, 0.273], ["O", "8c", 0.2285, 0.5081, 0.7385]], "relaxed_in": "r²SCAN", "starting_structure": "a calculated one from the Alexandria database"}, "ground_state": {"method": "r²SCAN", "program": "dft", "energy_above_hull_meV_per_atom": 41, "magnetic_order": "none"}, "notes_on_the_results": {"notes": ["Every transition is moved up by 0.74 eV, which without the coupling would make the least direct gap 4.45 eV, as in HSE06. The coupling narrows r²SCAN's least direct gap by 0.38 eV, to 3.34 eV, which the shift makes 4.08 eV. It narrows r²SCAN's band gap by 0.36 eV, and the same change turns the 4.33 eV in HSE06 into 3.97 eV.", "The polarisations' onsets lie close together: their spread, from where one reaches 1 per μm to where all do, is 0.06 eV.", "Up to 11 eV, the mean ε₂, smoothed by 0.1 eV, has a peak of 6.2 at 6.7 eV.", "Without the coupling, by the same functional and shift, absorption would reach 1 per μm at 4.59 eV, which is 0.26 eV above its band gap of 4.33 eV; the spread between polarisations would be 0.15 eV; the index at 589 nm would be 2.21; the Abbe number would be 25.9; a film's efficiency would be 0.0%.", "The remaining notes are on the crystal's structure and ground state.", "Learned potentials relaxed some other structures of this formula and put them higher, and DFT didn't calculate them, so one may still be lower.", "The ground state's band edges weren't searched for again with spin–orbit coupling, so its gap with that may be too wide.", "Without spin–orbit coupling, a wide gap in r²SCAN of an oxide of Bi is typically within about 10% of the measured edge of absorption."]}, "run_times": {"this_property": ["r²SCAN single point (64 atoms, 12 k-points): 19 s on 4 vCPUs (Intel Xeon).", "HSE06 single point with band energies (64 atoms, 6 k-points, bands at 8 k-points): 72 s on 32 vCPUs (Intel Xeon).", "r²SCAN+SOC single point with band energies (64 atoms, 12 k-points, with a search for the band edges over many further k-points): 71 s on 16 vCPUs (Intel Xeon).", "r²SCAN+SOC single point with independent-particle optics (64 atoms, 30 k-points, 240-point k-mesh for the optics, 984 bands): 34 min on 16 vCPUs (Intel Xeon).", "r²SCAN single point with independent-particle optics, 2 runs (64 atoms, 30 k-points, 492 bands): 2.7 min (k·p interpolation between the k-points) and 3.9 min (240-point k-mesh for the optics) on 16 vCPUs (Intel Xeon).", "Together these used 12 vCPU-hours."]}}